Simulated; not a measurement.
{"formula": "LiGa(SeO3)2", "space_group": "I-42d", "property": "large polarons", "method": {"name": "r²SCAN, by Fröhlich's model and Feynman's solution of it, from the band masses, the Born charges and the vibrations at Γ", "program": "dft", "known_error": "In our tests on six simple semiconductors and halides, the electrons' coupling lay within 20% of the value that follows from measurements in five (listed by Devreese, arXiv:cond-mat/0004497) and was half of it in CuCl (whose measured phonon we took from memory), and holes, edges of d or f bands and compounds of Pb, Bi or Po weren't tested."}, "notes": ["Spin–orbit coupling is left out. Where an edge is made of the levels of Se, other than s levels, it can change that carrier's mass severalfold, and the other values change with the mass.", "Masses are in electron masses, at the polar phonons' energy from each band edge, and α is the Fröhlich coupling. The model leaves out short-range forces, which can trap a carrier whatever its α.", "Here k is in the reciprocal vectors of the cell that is given.", "The remaining notes are on the crystal's structure and ground state.", "The gap in r²SCAN is typically 20 to 30% too narrow, by our tests."], "values": {"electron_frohlich_coupling": 5.05, "electron_polaron_binding_meV": 347, "electron_polaron_mass_m_e": null, "hole_frohlich_coupling": 12.2, "hole_polaron_binding_meV": null, "hole_polaron_mass_m_e": null, "mean_longitudinal_polar_phonon_meV": 64}, "structure": {"cell": {"a": 10.565, "c": 9.878}, "sites": [["Li", "8d", 0.0645, 0.25, 0.125], ["Ga", "8d", 0.788, 0.25, 0.125], ["Se", "16e", 0.0536, 0.7254, 0.841], ["O", "16e", 0.0726, 0.7061, 0.253], ["O", "16e", 0.0825, 0.2046, 0.7906], ["O", "16e", 0.1596, 0.6827, 0.4978]], "relaxed_in": "r²SCAN", "starting_structure": "a measured one from the Crystallography Open Database"}, "ground_state": {"method": "r²SCAN", "program": "dft", "energy_above_hull_meV_per_atom": 0, "magnetic_order": "none"}, "notes_on_the_results": {"notes": ["ε∞ is 3.13 and ε₀ is 7.16, and 1/ε∞ − 1/ε₀, as a mean over directions, is 0.180. The longitudinal polar modes that screen most lie between 31 and 105 meV. One mean stands for them only roughly.", "Electrons, at a point near k = (0.38, 0, 0): the conductivity mass is 3.6, and α uses ⟨√m⟩² = 3.4. Summed over the polar modes, α is 5.05, and with a mean phonon of 64 meV the length √(ħ/2mω) is 4.2 Å. The polaron is bound by 347 meV, and its mass is 17. With the band's anisotropy, the coupling adds to the polaron's mass, to first order, as α = 5.71 would in a round band. By direction and band, the masses run from about 1.9 to 9.1 or more, so one mass stands for them only roughly. The polaron's mass counts as no value, since at so strong a coupling it rises steeply with any error in α, and the carrier may trap itself.", "Holes, at the zone-boundary point k = (0.5, 0.5, 0.5): the conductivity mass is 34, and α uses ⟨√m⟩² = 20, over 2 bands. Summed over the polar modes, α is 12.23, and with a mean phonon of 64 meV the length √(ħ/2mω) is 1.7 Å. The polaron is bound by 1190 meV, and its mass is 12000. With the band's anisotropy, the coupling adds to the polaron's mass, to first order, as α = 13.55 would in a round band. The bands' mixing, which is left out, would make the polaron heavier. By direction and band, the masses run from about 5.8 to 170 or more, so one mass stands for them only roughly. The polaron's binding and mass count as no value, since so strongly coupled a carrier may well trap itself and hop, which a large polaron's model doesn't describe. Many carriers would lie further from the edge than the band was followed, so the conductivity mass and the polaron's mass are rough.", "Each band within 0.12 eV of an edge is calculated out to 0.4 Å⁻¹ from it, and interpolated smoothly between the calculated directions. The conductivity mass is from the carriers' mean squared speed in those bands, by Boltzmann's weights. Their kT is set to two fifths of the phonons' energy, so that a parabolic band's current would be carried at that energy.", "For the coupling and the range of masses, a band is taken as a parabola in each direction, which understates α and the polaron's mass where it flattens further out. Where it doesn't reach the phonons' energy, the parabola is fitted where it comes nearest to that, and is rough. In the coupling, a split-off band counts by its Boltzmann factor at 300 K, or is left out if it's over 0.04 eV away and flat in some direction. A polaron's mass is the conductivity mass times the factor that Feynman's whole solution gives for the ellipsoid that best fits its band."]}, "run_times": {"this_property": ["r²SCAN DFPT Γ-point phonons, permittivity and Born charges with their ground state (40 atoms, 3×3×3 k-mesh, further k-points of its own for the field's response): 4.3 min on 16 vCPUs (Intel Xeon).", "r²SCAN single point with band energies, 2 runs (40 atoms, 3×3×3 k-mesh): 42 s (bands at 49 k-points) and 49 s (bands at 98 k-points) on 16 vCPUs.", "Together these used 93 vCPU-minutes."]}}